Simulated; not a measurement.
{"formula": "KAc2NbO6", "space_group": "C2/m", "property": "electric field gradients and quadrupole couplings", "method": {"name": "r²SCAN", "program": "dft", "known_error": "In our tests on 74 crystals, 83 quadrupole couplings of various elements lay typically 10% from the measured ones, and within 25% four times in five, though small ones can be far off."}, "notes": ["The gradients are for atoms at rest. Vzz is the tensor's principal value of largest size. A coupling is the size of eQVzz/h, for the isotope's tabulated quadrupole moment Q (Stone, IAEA, INDC(NDS)-0833, 2021). A site's number counts its element's sites in the structure's order.", "We haven't compared a gradient at Ac1 and Ac2 with measurement, so the known error doesn't cover it.", "The values leave out spin–orbit coupling.", "The remaining notes are on the crystal's structure and ground state.", "In a wide-gap oxide of Ti, V, Nb, Ta, Mo or W, the gap in r²SCAN is typically 0 to 15% below the measured edge of absorption, by our tests."], "caution": "Some of these results are doubtful; see the notes after them.", "structure": {"cell": {"a": 13.064, "b": 5.929, "c": 9.123, "beta": 106.23}, "sites": [["K", "4i", 0.1147, 0, 0.4866], ["Ac", "4i", 0.1307, 0, 0.9267], ["Ac", "4i", 0.4091, 0, 0.7873], ["Nb", "4i", 0.3405, 0, 0.2981], ["O", "4g", 0, 0.2536, 0], ["O", "4i", 0.3184, 0, 0.488], ["O", "8j", 0.051, 0.2744, 0.7019], ["O", "8j", 0.2396, 0.2259, 0.1722]], "relaxed_in": "r²SCAN", "starting_structure": "a guess, made by putting other elements into another crystal's structure, and relaxing or resizing it with learned potentials"}, "values": {"sites": {"K": {"Vzz_1e21_V_per_m2": 1.76, "asymmetry": 0.58, "isotope": "39K", "quadrupole_coupling_size_MHz": 2.56, "highest_NQR_line_MHz": 1.35}, "Ac1": {"Vzz_1e21_V_per_m2": 11.6, "asymmetry": 0.07}, "Ac2": {"Vzz_1e21_V_per_m2": 18.6, "asymmetry": 0.29}, "Nb": {"Vzz_1e21_V_per_m2": 9.31, "asymmetry": 0.04, "Vzz_axis": "towards a neighbouring O", "isotope": "93Nb", "quadrupole_coupling_size_MHz": 72.0, "highest_NQR_line_MHz": 12.0}, "O1": {"Vzz_1e21_V_per_m2": 0.57, "asymmetry": 0.73, "isotope": "17O", "quadrupole_coupling_size_MHz": 0.355, "highest_NQR_line_MHz": 0.098}, "O2": {"Vzz_1e21_V_per_m2": -0.94, "asymmetry": 0.38, "isotope": "17O", "quadrupole_coupling_size_MHz": 0.584, "highest_NQR_line_MHz": 0.171}, "O3": {"Vzz_1e21_V_per_m2": 2.73, "asymmetry": 0.58, "isotope": "17O", "quadrupole_coupling_size_MHz": 1.69, "highest_NQR_line_MHz": 0.48}, "O4": {"Vzz_1e21_V_per_m2": -2.5, "asymmetry": 0.82, "isotope": "17O", "quadrupole_coupling_size_MHz": 1.55, "highest_NQR_line_MHz": 0.422}}}, "ground_state": {"method": "r²SCAN", "program": "dft", "energy_above_hull_meV_per_atom": 0, "magnetic_order": "none"}, "notes_on_the_results": {"notes": ["By Löwdin's projections, Nb's d orbitals hold 3.14 electrons, and dxy + dx²−y² − (dxz + dyz)/2 − dz² is −0.10, with z along the axis of Vzz. These counts move charge from anions to cations, so they compare only between sites with like neighbours, and to about 0.03 electron. A positive imbalance makes Vzz more positive, but uneven p orbitals, which aren't counted, often outweigh it.", "Where the asymmetry is near 1, Vzz's sign and axis say little."]}, "run_times": {"this_property": ["r²SCAN single point with electric field gradients (20 atoms, 128 k-points): 8 s on 16 vCPUs (AMD EPYC).", "r²SCAN single point (20 atoms, 128 k-points): 13 s on 16 vCPUs (AMD EPYC).", "Together these used 5.6 vCPU-minutes."]}}